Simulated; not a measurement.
{"formula": "Mg2ZrN2", "space_group": "P-3m1", "property": "plasma frequency and Fermi velocity", "method": {"name": "r²SCAN+rVV10", "program": "The DFT code and BoltzTraP2 26.3.1", "known_error": "In our tests on 28 metals, its plasma frequencies missed the measured ones by 13% in the median and were mostly too high, most of all in the magnets Fe and FeSn, at 1.7 and 2.6 times the measured."}, "notes": ["BoltzTraP2 interpolated the bands from 303 irreducible k-points. The sums over the Fermi surface are at 300 K, without spin–orbit coupling. The plasma frequency is Drude's, unscreened. All electrons are taken to have one mean free path λ, which isn't calculated. Correlations that make electrons heavier are left out."], "structure": {"cell": {"a": 3.19, "c": 7.717}, "sites": [["Mg", "2d", "1/3", "2/3", 0.3278], ["Zr", "1a", 0, 0, 0], ["N", "2d", "1/3", "2/3", 0.8348]], "relaxed_in": "r²SCAN+rVV10", "starting_structure": "a calculated one from the Alexandria database"}, "values": {"plasma_frequency_eV": 4.01, "rms_fermi_velocity_1e5_m_per_s": 6.01, "resistivity_times_mean_free_path_1e-16_ohm_m2": 20.7, "lowest_plasma_frequency_eV": 1.96, "highest_plasma_frequency_eV": 4.71, "resistivity_times_mean_free_path_along_best_axis_1e-16_ohm_m2": 15.7, "resistivity_times_mean_free_path_along_worst_axis_1e-16_ohm_m2": 57.1}, "ground_state": {"method": "r²SCAN+rVV10", "program": "dft", "energy_above_hull_meV_per_atom": 97, "magnetic_order": "none"}, "notes_on_the_results": {"notes": ["The plasma frequency is 4.71 eV in the ab plane and 1.96 along c, with a root mean square of 4.01. On their own k-mesh, these sums have 0.23 states per eV and atom at the Fermi level.", "The resistivity times λ is 15.7 × 10⁻¹⁶ Ω m² in the ab plane and 57.1 along c, with a harmonic mean of 20.7."]}, "run_times": {"this_property": ["r²SCAN+rVV10 single point with band energies, 3 runs (5 atoms, 735 k-points): from 8 s (bands at 119 k-points) to 14 s (bands at 303 k-points) on 4 vCPUs (AMD EPYC), summing to 34 s.", "BoltzTraP2, band interpolation and Boltzmann transport, 2 runs (5 atoms, 2 bands): 6 s (119 irreducible k-points) and 7 s (303 irreducible k-points) on 4 vCPUs (AMD EPYC).", "Together these used 3.1 vCPU-minutes."]}}